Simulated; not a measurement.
{"formula": "CuH", "space_group": "P6_3mc", "property": "relaxed structure and ground state", "method": {"name": "revPBE", "program": "dft", "in_general": "The crystal is relaxed with density functional theory in a plane-wave PAW code, using revPBE, a GGA functional, with spin. DFT starts from a learned potential's guess (PET-MAD or PET-OMat) where that lies near the starting structure, and from the starting structure too where the guess goes far. A few collinear magnetic orders are tried wherever a moment survives, and the relaxation keeps the starting symmetry unless such an order lowers it. All this is at 0 K, for perfectly ordered crystals, without zero-point energy, spin–orbit coupling, a Hubbard U or long-range dispersion forces."}, "structure": {"cell": {"a": 2.885, "c": 4.613}, "sites": [["Cu", "2b", "1/3", "2/3", 0], ["H", "2b", "1/3", "2/3", 0.3806]], "relaxed_in": "revPBE", "starting_structure": "a measured one from the Crystallography Open Database", "before_relaxation": {"space_group": "P6_3mc", "cell": {"a": 2.893, "c": 4.614}, "sites": [["Cu", "2b", "1/3", "2/3", 0], ["H", "2b", "1/3", "2/3", 0.385]]}}, "values": {"volume_Å3_per_atom": 8.31, "density_g_per_cm3": 6.45, "formation_energy_eV_per_atom": 0.19, "band_gap_eV": 0.58, "least_direct_gap_eV": 1.53, "magnetic_order": "none"}, "measured": ["Measured at an unlisted temperature: a = 2.893 Å and c = 4.614 Å (Wyckoff, Crystal Structures, volume 1, 1963; COD 9008866). The relaxed volume is 0.6% smaller. In the measured cell, the relaxed fractional coordinates put every atom within 0.01 Å of its measured place."], "notes_on_the_results": {"notes": ["Relaxed CuH: space group P6_3mc, 4 atoms in the primitive cell, 8.31 Å³ per atom, 6.45 g/cm³", "Neighbours: Cu has 4 H (3 at 1.75 and 1 at 1.76 Å) and 12 Cu (6 at 2.84 and 6 at 2.88 Å) [CuH₄ tetrahedron]. H has 4 Cu (3 at 1.75 and 1 at 1.76 Å).", "Formation energy: 0.190 eV per atom, from fcc Cu (space group Fm-3m) and H₂ molecules.", "Magnetism: no moments survive from a start with parallel spins.", "Band gap (revPBE): 0.58 eV, indirect, from a point near k = (0.24, 0.24, 0) to Γ. The least direct gap is 1.53 eV, at a point near k = (0.33, 0.32, 0). Here k is in the reciprocal axes of the conventional cell."]}, "run_times": {"this_calculation": ["revPBE single point, 3 runs (4 atoms): from 3 s (320 k-points, spin-polarised) to 3 s (1,352 k-points) on 4 vCPUs (AMD EPYC), summing to 9 s.", "revPBE relaxation (4 atoms, 726 k-points, 6 steps): 3 s on 4 vCPUs (AMD EPYC).", "revPBE single point with band energies, 5 runs (4 atoms, 847 k-points): from 2 s (bands at 28 k-points) to 4 s (bands at 301 k-points) on 4 vCPUs (AMD EPYC), summing to 14 s.", "Together these used 1.7 vCPU-minutes."]}}